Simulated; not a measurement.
{"formula": "SiC", "space_group": "P6_3mc", "property": "dielectric response", "method": {"name": "r²SCAN perturbation theory, at 0 K", "program": "dft", "known_error": "In our tests against measurements, in r²SCAN, electronic permittivities of main-group and closed-shell compounds were typically 4% too high (65 crystals), and static ones under 20 were 4% off (85, mostly measured at room temperature)."}, "notes": ["The indices and the reflectance, at normal incidence, hold well below the gap and above the vibrations, and the polarisability is by Clausius and Mossotti's relation. A single permittivity is a mean over directions, and the single index and the reflectance follow from the mean electronic permittivity. The principal indices are listed lowest first, and the birefringence is their spread.", "Tensors have x along a and y in the plane of a and b, and a Born tensor is that of the atom at its site's listed position, with a row for each direction of the field. An element's sites are numbered in the structure's order.", "The listed frequencies are harmonic, at Γ and transverse, with each degenerate set given once. Stability away from Γ wasn't calculated.", "The static permittivity is for a cell that keeps its shape, so it leaves out any part from a piezoelectric strain.", "The remaining notes are on the crystal's structure and ground state.", "The gap in r²SCAN is typically 20 to 30% too narrow, by our tests."], "caution": "Some of these results are doubtful; see the notes after them.", "values": {"static_permittivity": 9.94, "electronic_permittivity": 6.61, "ionic_permittivity": 3.32, "refractive_index": 2.57, "principal_refractive_indices": [2.558, 2.558, 2.599], "birefringence": 0.041, "reflectance_below_the_gap": 0.194, "electronic_polarisability_Å3_per_formula_unit": 3.21, "static_permittivity_tensor": [[9.78, 0, 0], [0, 9.78, 0], [0, 0, 10.3]], "electronic_permittivity_tensor": [[6.54, 0, 0], [0, 6.54, 0], [0, 0, 6.75]], "born_charges_e": [{"site": "Si1", "mean": 2.75, "tensor": [[2.72, 0, 0], [0, 2.72, 0], [0, 0, 2.8]]}, {"site": "Si2", "mean": 2.77, "tensor": [[2.7, 0, 0], [0, 2.7, 0], [0, 0, 2.9]]}, {"site": "Si3", "mean": 2.77, "tensor": [[2.7, 0, 0], [0, 2.7, 0], [0, 0, 2.9]]}, {"site": "Si4", "mean": 2.67, "tensor": [[2.69, 0, 0], [0, 2.69, 0], [0, 0, 2.63]]}, {"site": "Si5", "mean": 2.75, "tensor": [[2.72, 0, 0], [0, 2.72, 0], [0, 0, 2.8]]}, {"site": "Si6", "mean": 2.77, "tensor": [[2.7, 0, 0], [0, 2.7, 0], [0, 0, 2.89]]}, {"site": "Si7", "mean": 2.67, "tensor": [[2.7, 0, 0], [0, 2.7, 0], [0, 0, 2.63]]}, {"site": "Si8", "mean": 2.67, "tensor": [[2.69, 0, 0], [0, 2.69, 0], [0, 0, 2.62]]}, {"site": "C1", "mean": -2.74, "tensor": [[-2.69, 0, 0], [0, -2.69, 0], [0, 0, -2.82]]}, {"site": "C2", "mean": -2.72, "tensor": [[-2.68, 0, 0], [0, -2.68, 0], [0, 0, -2.8]]}, {"site": "C3", "mean": -2.73, "tensor": [[-2.71, 0, 0], [0, -2.71, 0], [0, 0, -2.78]]}, {"site": "C4", "mean": -2.72, "tensor": [[-2.72, 0, 0], [0, -2.72, 0], [0, 0, -2.73]]}, {"site": "C5", "mean": -2.73, "tensor": [[-2.69, 0, 0], [0, -2.69, 0], [0, 0, -2.82]]}, {"site": "C6", "mean": -2.73, "tensor": [[-2.71, 0, 0], [0, -2.71, 0], [0, 0, -2.77]]}, {"site": "C7", "mean": -2.72, "tensor": [[-2.72, 0, 0], [0, -2.72, 0], [0, 0, -2.73]]}, {"site": "C8", "mean": -2.72}], "infrared_active_frequencies_cm-1": [115, 116, 203, 205, 217, 217, 254, 256, 271, 408, 410, 552, 555, 616, 769, 772, 773, 784, 785, 789, 795, 795, 800, 845, 875, 877, 925, 927, 959], "permittivity_that_each_adds": [0.0, 0.0, 0.0, 0.0, 0.0, 0.0, 0.0, 0.0, 0.0, 0.0, 0.0, 0.0, 0.0, 0.0, 0.0, 0.0, 0.0, 0.0, 0.0, 1.16, 0.01, 0.0, 2.15, 0.0, 0.0, 0.0, 0.0, 0.0, 0.0], "other_optical_frequencies_cm-1": [60, 60, 110, 110, 162, 166, 231, 236, 267, 268, 316, 319, 485, 492, 598, 599, 769, 770, 774, 782, 789, 791, 799, 799, 854, 854, 899, 904, 943, 949, 962, 969, 970], "highest_polar_longitudinal_frequency_cm-1": 978}, "measured": ["Measured on SiC (3C, F-43m): electronic permittivity 6.52.", "Measured on SiC (phase not stated): electronic permittivity 6.5.", "Measured on SiC (phase not stated): electronic permittivity 6.7 (table mostly at 300 K).", "Measured on SiC (3-layer polytype, F-43m): highest zone-centre phonon 795 cm⁻¹ (Raman).", "Measured on SiC (phase not stated): refractive index 2.65 (powder).", "Measured on SiC (phase not stated): refractive index 2.57 (at 2000 nm, 298 K).", "Measured on SiC (wurtzite, P63mc): refractive index 2.654.", "Measured on SiC (moissanite, P63mc): size of the birefringence 0.043 (synthetic).", "Measured on SiC (phase not stated): size of the birefringence 0.043 (visible).", "Measured on SiC (phase not stated): static permittivity 9.72 (single crystal, infrared Lorentz oscillator parameter).", "Measured on SiC (phase not stated): static permittivity 9.66 (single crystal, 300 K).", "Measured on SiC (phase not stated): static permittivity 9.7 (298 K).", "Measured on SiC (3C, F-43m): zone-centre LO phonon 972 cm⁻¹ (bulk value).", "Measured on SiC (3C, F-43m): zone-centre LO phonon 972.7 cm⁻¹ (Raman scattering).", "Measured on SiC (3C, F-43m): zone-centre LO phonon 972.7 cm⁻¹ (single crystal, 298 K, zero-pressure value of fit to pressure-dependent data, Raman scattering)."], "structure": {"cell": {"a": 3.078, "c": 40.289}, "sites": [["Si", "2a", 0, 0, 0], ["Si", "2a", 0, 0, 0.125], ["Si", "2a", 0, 0, 0.2501], ["Si", "2b", "1/3", "2/3", 0.0625], ["Si", "2b", "1/3", "2/3", 0.3125], ["Si", "2b", "1/3", "2/3", 0.4376], ["Si", "2b", "1/3", "2/3", 0.6876], ["Si", "2b", "1/3", "2/3", 0.8751], ["C", "2a", 0, 0, 0.0469], ["C", "2a", 0, 0, 0.1719], ["C", "2a", 0, 0, 0.297], ["C", "2b", "1/3", "2/3", 0.1095], ["C", "2b", "1/3", "2/3", 0.3594], ["C", "2b", "1/3", "2/3", 0.4844], ["C", "2b", "1/3", "2/3", 0.7346], ["C", "2b", "1/3", "2/3", 0.9221]], "relaxed_in": "r²SCAN", "starting_structure": "a calculated one from the Materials Project"}, "ground_state": {"method": "r²SCAN", "program": "dft", "energy_above_hull_meV_per_atom": 0, "magnetic_order": "none"}, "notes_on_the_results": {"notes": ["The k-mesh may be coarse for the vibrations. It wasn't refined further, since a small error in their forces would change the static permittivity by under 4%.", "Of the 3.32 that the ions add to the mean permittivity, 2.15 comes from the vibration at 800 cm⁻¹ (kinetic energy 70% C and 30% Si) and 1.16 from that at 789 cm⁻¹ (70% C and 30% Si). The polar vibrations' mean frequency, weighted by what each adds and taken over inverse squares, is 796 cm⁻¹.", "The lowest optical vibration's kinetic energy is 70% Si and 30% C, and the highest one's 70% C and 30% Si.", "The remaining notes are on the crystal's structure and ground state.", "One structure of this formula that might lie lower, SiC (a second form in space group R3m, with 98 atoms in its primitive cell), went uncalculated, so the energy above the hull may be too low."]}, "run_times": {"this_property": ["r²SCAN DFPT Γ-point phonons, permittivity and Born charges with their ground state (32 atoms, 64 k-points, 64-point k-mesh for the density and further k-points of its own for the field's response): 94 s on 16 vCPUs (AMD EPYC)."]}}